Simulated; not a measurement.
{"material": "amorphous SiO₂/largely crystalline HfO₂ with an oxide layer of 50% Dy and 50% Hg", "family": "dipole layers between amorphous silica and largely crystalline hafnia", "design": {"dopant": "Hg", "codopant": "Dy", "share": 50}, "added_cations_1e14_per_cm2": {"Dy": 3.63, "Hg": 3.63}, "method": "Learned potentials made this structure. NEP89 quenched the two films, and PET-MAD relaxed them, and then, with every mass set to 25 u, melted the middle of the stack at 5000 K, held it at 3200 K for 4.5 ps, cooled it to 1400 K in 9 ps and then to 100 K, and relaxed it. r²SCAN in our DFT code at 500 eV (PAW, Γ point, dipole correction) then relaxed it for up to 12 steps, towards 0.12 eV/Å. Atoms tagged 0 stayed where the potentials put them, and those tagged 2 moved as one body. The undoped stacks' and crystalline oxides' values were calculated beforehand in our DFT code, with the same PAW files. A threshold shift is the vacuum step of a blank, which is the same stack with a layer of HfO₂, less this stack's. The learned potential is poor for open 4f shells, so it melted Y in place of Dy, and only the DFT relaxation tells the two apart. There Dy is trivalent, with its 4f electrons held in the core, so their levels are left out of the gap.", "check_against_measurements": "This method missed its check: for six elements, differences between mean shifts were 0.32 V off, where 0.25 was allowed and predicting no change gives 0.44. That supports a large change's direction, and not its size. The other quantities are unchecked. Measured with Dy alone, in other stacks: about −0.25 V from a 1 nm cap, of which an unknown share reached the interface (Van Elshocht et al., Journal of Vacuum Science and Technology B 27, 209, 2009). No measured shift was compared for Hg.", "limits": "There is no silicon channel, gate metal or fixed charge, and the layer was put at the interface by hand. The potentials have no explicit long-range electrostatics. PET-MAD's energies favour large dipoles more than r²SCAN's do, so it probably exaggerates differences between layers. The slab's free faces can set its gap. The melt's height is fixed by an assumed volume for each oxide, which the added thickness mostly repeats.", "note": "This is one small glass. Its step scatters from glass to glass by 0.6 to 1.2 V, depending on the layer, so only the mean of many is a prediction. A state's shares are as our DFT code divides it among the atoms, and another division would give other shares.", "caution": "Some of these results are doubtful; see the notes after them.", "zero_of_the_shifts": "The blank only adds HfO₂ to HfO₂, which should shift nothing, yet its vacuum step lies 0.26 ± 0.05 V from that of the stack with no layer, for an unknown cause. So the zero of these shifts is unsure by about that much, and those from the blank were mostly more negative than the measured ones.", "r2SCAN": {"vacuum_step_hafnia_less_silica_eV": -2.179, "slab_gap_eV": 2.035, "highest_filled_state_shares": {"O": 0.96, "Si": 0.03, "Hf": 0.0, "Hg": 0.01, "Dy": 0.01}, "lowest_empty_state_shares": {"O": 0.5, "Si": 0.01, "Hf": 0.02, "Hg": 0.43, "Dy": 0.04}, "threshold_shift_V": 0.679, "largest_force_left_eV_per_angstrom": 1.893, "dopants": {"Dy": {"effective_coordination_number": 4.93, "oxygen_bond_angstrom": 2.235, "share_of_its_oxygens_on_Si": 0.72, "share_of_its_oxygens_on_Hf": 0.39}, "Hg": {"effective_coordination_number": 2.19, "oxygen_bond_angstrom": 2.092, "share_of_its_oxygens_on_Si": 0.33, "share_of_its_oxygens_on_Hf": 0.44}}, "Si_O_Si_bridges": 41, "oxygens_on_one_Si": 14, "O_O_bonds": 0}, "structure_from_the_learned_potentials": {"cell_angstrom": [10.5, 10.5, 29.0], "elements": "O Si O O O O Si O O O Si O O O Si O O Si O Si O Si O O O Si O Si Si O Si Si O O O O Si O O O O O Si O O O O O Si Si Si Si O O O O O O O O Si O O Si Si Si O O Si O Si O O Hf O Hf Hf Hf Hf O Hf O Hf Hf O O Hf O Hf O Hf O Hf O O Hf O O O Hf O Hf O O O O O O O O O O Hf O O O O O O O O O O O Hf Hf Hf O Hf O O Hf O O O O Hf O Hf O Hf O O O Hg Dy O Hg Dy O Dy Hg O O O Dy O O Hg O O O", "tags": "010100001001101001000101011101000010001111011110110101011011111010010011112211221221121212112222111112212221122121222111122212211112121112222121111111111111111111", "positions_angstrom": [[2.121, 7.28, 5.136], [6.533, 9.355, 9.673], [10.264, 1.556, 7.871], [6.954, 4.111, 13.099], [2.691, 8.242, 7.625], [8.355, 8.876, 6.69], [4.831, 10.38, 6.02], [0.05, 10.174, 5.91], [8.642, 1.375, 11.631], [6.27, 8.581, 8.258], [0.687, 0.964, 6.647], [6.759, 9.668, 14.326], [1.498, 2.555, 9.757], [10.127, 7.461, 5.507], [5.581, 5.562, 15.651], [0.096, 8.623, 7.923], [5.405, 4.219, 6.286], [4.468, 5.524, 9.934], [1.073, 3.748, 7.476], [0.381, 2.865, 8.63], [3.674, 9.359, 5.441], [8.6, 4.231, 10.25], [3.021, 3.514, 5.613], [7.207, 1.872, 14.792], [0.8, 4.905, 5.152], [6.117, 5.383, 12.686], [7.013, 6.695, 12.292], [4.563, 1.805, 12.396], [0.868, 6.426, 5.72], [5.264, 5.116, 11.296], [1.425, 3.586, 5.9], [3.498, 0.993, 8.242], [4.831, 1.484, 5.546], [4.603, 10.494, 7.612], [7.059, 0.405, 9.645], [6.742, 6.724, 6.529], [9.913, 8.779, 6.46], [4.023, 2.496, 7.844], [3.364, 0.57, 9.759], [3.14, 4.597, 9.792], [9.171, 0.351, 14.111], [8.116, 5.797, 10.013], [6.857, 8.356, 6.772], [3.885, 7.006, 10.192], [2.584, 9.01, 11.147], [9.707, 3.825, 9.154], [7.656, 8.434, 10.408], [1.055, 6.288, 7.338], [2.479, 7.41, 10.919], [8.054, 7.021, 11.1], [1.317, 7.613, 8.228], [7.718, 0.337, 14.878], [0.813, 2.128, 5.497], [0.821, 7.22, 20.06], [2.126, 0.716, 7.39], [3.9, 0.307, 12.344], [3.761, 2.64, 11.278], [6.137, 9.443, 5.776], [7.414, 3.11, 10.09], [1.32, 7.232, 9.771], [3.788, 10.038, 10.936], [1.63, 3.897, 12.002], [5.312, 5.847, 14.063], [5.452, 5.758, 6.899], [7.317, 1.6, 10.765], [3.242, 7.932, 6.108], [4.287, 6.706, 6.292], [5.184, 9.346, 10.543], [4.372, 2.923, 6.301], [5.309, 5.519, 8.506], [2.489, 3.44, 10.737], [9.483, 7.341, 11.862], [4.331, 2.374, 13.867], [7.917, 5.843, 17.84], [2.558, 3.347, 21.843], [4.308, 4.762, 22.329], [4.116, 5.606, 18.158], [9.485, 3.158, 19.705], [4.308, 10.009, 22.342], [6.062, 5.874, 22.049], [6.092, 8.394, 19.828], [9.557, 3.344, 21.847], [0.808, 4.759, 22.329], [2.609, 8.308, 19.667], [2.412, 4.401, 18.171], [2.558, 0.622, 22.046], [9.549, 8.304, 19.67], [4.307, 8.635, 23.814], [0.803, 0.539, 18.679], [7.804, 3.386, 23.802], [4.233, 0.514, 18.437], [5.024, 6.848, 16.554], [9.559, 2.093, 23.431], [2.557, 8.595, 21.859], [4.304, 3.39, 23.8], [0.809, 10.007, 22.342], [9.606, 1.694, 18.196], [9.801, 6.979, 18.068], [0.798, 1.991, 20.068], [0.803, 5.745, 18.633], [7.115, 5.164, 16.043], [7.81, 4.759, 22.332], [0.807, 6.193, 23.86], [7.855, 9.739, 20.187], [4.308, 0.95, 23.859], [6.055, 3.349, 21.845], [6.055, 8.597, 21.859], [0.769, 4.501, 20.219], [7.872, 4.453, 20.249], [0.808, 0.949, 23.861], [0.811, 3.388, 23.8], [4.568, 0.348, 16.44], [2.558, 7.34, 23.438], [4.2, 4.536, 20.096], [7.813, 6.193, 23.862], [9.558, 0.616, 22.051], [6.06, 0.622, 22.048], [2.444, 6.891, 18.132], [4.578, 4.418, 16.313], [4.356, 2.022, 19.873], [0.821, 9.74, 20.24], [9.559, 5.872, 22.044], [9.556, 8.593, 21.857], [4.308, 6.194, 23.858], [6.113, 3.277, 19.674], [7.806, 10.007, 22.344], [6.058, 2.097, 23.43], [6.128, 4.949, 18.467], [2.58, 3.078, 19.708], [9.655, 9.718, 18.278], [6.063, 1.615, 11.812], [2.559, 2.098, 23.428], [4.273, 9.718, 20.216], [2.557, 5.874, 22.044], [0.477, 8.39, 14.602], [2.491, 1.674, 18.168], [7.884, 0.539, 18.456], [7.808, 0.948, 23.864], [9.56, 7.34, 23.438], [0.808, 8.635, 23.814], [6.06, 7.342, 23.44], [7.687, 7.214, 19.499], [7.803, 8.634, 23.816], [6.028, 9.685, 18.319], [9.401, 8.138, 15.826], [5.323, 2.333, 15.78], [7.654, 7.637, 16.755], [1.342, 10.355, 14.492], [0.35, 5.503, 12.719], [2.511, 9.705, 18.266], [8.662, 2.85, 13.325], [9.292, 9.232, 12.773], [9.303, 4.303, 11.694], [9.538, 4.524, 18.153], [7.752, 0.011, 16.48], [5.905, 8.956, 16.179], [10.428, 3.918, 14.188], [6.105, 1.926, 18.026], [1.496, 2.413, 13.931], [4.499, 7.234, 19.479], [2.072, 6.661, 12.237], [7.77, 1.988, 19.92]]}, "structure_after_r2SCAN": {"cell_angstrom": [10.5, 10.5, 29.0], "elements": "O Si O O O O Si O O O Si O O O Si O O Si O Si O Si O O O Si O Si Si O Si Si O O O O Si O O O O O Si O O O O O Si Si Si Si O O O O O O O O Si O O Si Si Si O O Si O Si O O Hf O Hf Hf Hf Hf O Hf O Hf Hf O O Hf O Hf O Hf O Hf O O Hf O O O Hf O Hf O O O O O O O O O O Hf O O O O O O O O O O O Hf Hf Hf O Hf O O Hf O O O O Hf O Hf O Hf O O O Hg Dy O Hg Dy O Dy Hg O O O Dy O O Hg O O O", "tags": "010100001001101001000101011101000010001111011110110101011011111010010011112211221221121212112222111112212221122121222111122212211112121112222121111111111111111111", "positions_angstrom": [[2.121, 7.28, 5.136], [6.527, 9.297, 9.694], [10.264, 1.556, 7.871], [6.967, 3.994, 13.078], [2.691, 8.242, 7.625], [8.355, 8.876, 6.69], [4.831, 10.38, 6.02], [0.05, 10.174, 5.91], [8.562, 1.289, 11.699], [6.27, 8.581, 8.258], [0.687, 0.964, 6.647], [6.777, 9.481, 14.07], [1.49, 2.512, 9.749], [10.127, 7.461, 5.507], [5.428, 5.275, 15.488], [0.096, 8.623, 7.923], [5.405, 4.219, 6.286], [4.482, 5.48, 9.918], [1.073, 3.748, 7.476], [0.381, 2.865, 8.63], [3.674, 9.359, 5.441], [8.616, 4.174, 10.303], [3.021, 3.514, 5.613], [7.106, 1.685, 14.662], [0.8, 4.905, 5.152], [6.122, 5.248, 12.618], [6.978, 6.611, 12.328], [4.501, 1.728, 12.292], [0.868, 6.426, 5.72], [5.306, 4.975, 11.227], [1.425, 3.586, 5.9], [3.498, 0.993, 8.242], [4.831, 1.484, 5.546], [4.603, 10.494, 7.612], [7.038, 0.351, 9.672], [6.742, 6.724, 6.529], [9.913, 8.779, 6.46], [4.023, 2.496, 7.844], [3.41, 0.587, 9.772], [3.185, 4.536, 9.665], [9.182, 0.26, 14.14], [8.147, 5.743, 10.106], [6.857, 8.356, 6.772], [3.87, 6.91, 10.357], [2.521, 9.02, 11.056], [9.732, 3.819, 9.209], [7.636, 8.375, 10.461], [1.055, 6.288, 7.338], [2.437, 7.412, 10.944], [8.035, 6.978, 11.165], [1.317, 7.613, 8.228], [7.654, 0.161, 14.718], [0.813, 2.128, 5.497], [0.634, 6.83, 19.853], [2.126, 0.716, 7.39], [3.85, 0.24, 12.34], [3.681, 2.625, 11.288], [6.137, 9.443, 5.776], [7.443, 3.048, 10.112], [1.33, 7.186, 9.762], [3.768, 9.985, 10.895], [1.684, 4.104, 11.839], [5.204, 5.708, 13.934], [5.452, 5.758, 6.899], [7.292, 1.548, 10.771], [3.242, 7.932, 6.108], [4.287, 6.706, 6.292], [5.164, 9.28, 10.556], [4.372, 2.923, 6.301], [5.309, 5.519, 8.506], [2.483, 3.459, 10.632], [9.458, 7.262, 11.981], [4.159, 2.318, 13.808], [7.785, 5.508, 17.521], [2.361, 2.973, 21.627], [4.112, 4.387, 22.113], [3.953, 5.246, 18.01], [9.276, 2.821, 19.496], [4.111, 9.635, 22.126], [5.866, 5.499, 21.832], [5.866, 8.044, 19.605], [9.36, 2.97, 21.631], [0.611, 4.385, 22.113], [2.405, 7.932, 19.465], [2.245, 4.036, 17.976], [2.361, 0.247, 21.83], [9.358, 7.915, 19.476], [4.11, 8.261, 23.598], [0.614, 0.197, 18.485], [7.607, 3.012, 23.585], [4.055, 0.166, 18.286], [5.07, 6.552, 16.49], [9.362, 1.719, 23.215], [2.361, 8.221, 21.643], [4.108, 3.015, 23.584], [0.612, 9.633, 22.126], [9.406, 1.336, 17.994], [9.659, 6.629, 17.841], [0.593, 1.615, 19.872], [0.634, 5.374, 18.42], [6.893, 4.621, 15.84], [7.613, 4.385, 22.116], [0.611, 5.819, 23.644], [7.625, 9.355, 19.961], [4.112, 0.576, 23.643], [5.858, 2.975, 21.629], [5.859, 8.223, 21.643], [0.567, 4.118, 19.976], [7.679, 4.095, 20.031], [0.612, 0.575, 23.644], [0.614, 3.014, 23.583], [4.226, 0.161, 16.098], [2.362, 6.966, 23.222], [4.022, 4.157, 19.873], [7.617, 5.819, 23.646], [9.361, 0.242, 21.835], [5.864, 0.248, 21.832], [2.263, 6.535, 17.918], [4.295, 4.197, 16.042], [4.149, 1.632, 19.709], [0.63, 9.345, 19.996], [9.363, 5.497, 21.828], [9.36, 8.219, 21.641], [4.111, 5.82, 23.642], [5.928, 2.95, 19.501], [7.61, 9.633, 22.128], [5.862, 1.723, 23.213], [5.957, 4.538, 18.226], [2.376, 2.709, 19.512], [9.443, 9.346, 18.084], [6.005, 1.591, 11.801], [2.362, 1.724, 23.212], [4.102, 9.366, 19.976], [2.36, 5.5, 21.828], [0.96, 8.86, 14.946], [2.298, 1.292, 17.987], [7.708, 0.16, 18.29], [7.612, 0.574, 23.648], [9.363, 6.966, 23.222], [0.612, 8.261, 23.598], [5.863, 6.968, 23.224], [7.448, 6.903, 19.075], [7.607, 8.259, 23.599], [5.805, 9.288, 18.001], [9.647, 8.162, 15.772], [5.331, 2.229, 15.727], [7.79, 7.211, 16.18], [2.361, 10.151, 15.344], [0.322, 5.409, 12.762], [2.342, 9.333, 18.036], [8.703, 2.687, 13.33], [9.497, 9.147, 12.854], [9.311, 4.19, 11.768], [9.338, 4.178, 17.915], [7.561, -0.252, 16.305], [6.042, 8.533, 15.871], [10.685, 3.529, 14.21], [5.846, 1.511, 17.835], [2.151, 2.849, 14.071], [4.285, 6.859, 19.323], [1.816, 6.835, 12.289], [7.559, 1.627, 19.689]]}, "notes_on_the_results": {"known_limit": "Where our DFT code holds a lanthanide's 4f shell in the core, it uses pslibrary's PAW files with an added f projector. That projector was set by agreement with VASP, so a repeat in VASP isn't wholly independent. "}, "run_times": ["melt and quench of 2 cells with the learned potential PET-MAD, 64 runs (162 atoms): 2,277 to 5,205 s each on 4 vCPUs (AMD EPYC, Intel Xeon).", "r²SCAN relaxation in our DFT code, 122 runs (162 atoms): 187 to 1,549 s each on 16 vCPUs (AMD EPYC, Intel Xeon).", "HSE06 single point in our DFT code, 3 runs (162 atoms): 560 to 1,473 s each on 16 vCPUs (AMD EPYC, Intel Xeon)."]}